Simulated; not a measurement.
{"formula": "BaYNiTe3", "space_group": "C2/m", "property": "altermagnetism and spin splitting", "method": {"name": "r²SCAN+rVV10", "program": "dft", "known_error": "Its classing of a given order agreed with a second analysis for all 137 antiferromagnets in our tests, so it is as sure as the calculated order and structure."}, "notes": ["The values leave out spin–orbit coupling.", "The remaining notes are on the crystal's structure and ground state.", "r²SCAN+rVV10 can give a metal moments that are too large, or that the real one lacks, and can choose the wrong order."], "structure": {"cell": {"a": 14.753, "b": 4.386, "c": 11.304, "beta": 91.44}, "sites": [["Ba", "4i", 0.2526, 0, 0.2543], ["Y", "2a", 0, 0, 0], ["Y", "2c", 0, 0, 0.5], ["Ni", "4i", 0.4699, 0, 0.7597], ["Te", "4i", 0.0676, 0, 0.7514], ["Te", "4i", 0.3616, 0, 0.9367], ["Te", "4i", 0.3648, 0, 0.5661]], "relaxed_in": "r²SCAN+rVV10", "starting_structure": "a calculated one from the Alexandria database"}, "values": {"is_altermagnet": false, "largest_spin_moment_within_a_sphere_μB": 0.83}, "ground_state": {"method": "r²SCAN+rVV10", "program": "dft", "energy_above_hull_meV_per_atom": 79, "magnetic_order": "antiferromagnetic"}, "notes_on_the_results": {"notes": ["In the calculated order, spins are parallel out to 5.48 Å, and opposed in all of the Ni–Ni pairs at 5.96 Å and in none at 7.02 Å. The real crystal's pattern can be another.", "It isn't an altermagnet, since a translation takes one spin's atoms to the other's, which makes the two spins' bands the same at every k-point. None of the orders that were searched is one.", "The remaining notes are on the crystal's structure and ground state.", "The crystal's relaxation began in space group Cmcm with 12 atoms in the primitive cell, and didn't keep that symmetry."]}}